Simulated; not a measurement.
{"fragment": "CH2C(C)C(C)CO", "formula": "C6H2O", "face": "Ru(0001)", "about": "Part of a network of reactions for the thermal atomic layer deposition of Ru on itself. The slab was cut from the crystal at rev-vdW-DF2's lattice (a = 2.711, c = 4.276 Å), and is 6.4 Å thick, with its lowest 50% of atoms held. In rev-vdW-DF2's tests of this slab with Cl, CO and an adatom, a finer k-mesh than the energies' moved an energy of adsorption by up to 0.01 eV (0.5%), a wider cell (where the site was the same) by 0.01 eV (0.6%), and more held layers by 0.07 eV (3.3%), where the percentages are of those energies' mean size.", "method": "Plane-wave PAW DFT. rev-vdW-DF2 made the structures and vibrations, from starts that learned potentials proposed, and r²SCAN+rVV10, optB88-vdW and RPBE are single points on those structures. optB88-vdW is close kin to rev-vdW-DF2, so their agreement shows little, and RPBE has no dispersion, so it binds large fragments too weakly. A star marks what is adsorbed. Each fragment is alone in its cell on a clean face, where a film that grows is crowded and rough. Energies are electronic, with no zero-point energy unless they say so. The slab is Ru64, with its lowest 32 atoms held, in a cell of 1.02 nm² by 25 Å, with a dipole correction. Its k-mesh is 2×2 shifted for structures and 3×3 shifted for energies, which are extrapolated from a Gaussian smearing of 0.2 eV. Each energy had a search for lower electronic states. rev-vdW-DF2's also tested for a magnet, and the other methods have spin only where it found one. Free molecules and solids were relaxed in rev-vdW-DF2 too, in cells and meshes of their own, and each method has one cutoff for them and the slab. Atoms count as bonded within 1.22 times the sum of their covalent radii plus 0.1 Å, and hollows of different stacking aren't told apart. Wavenumbers are with the slab held still, so by the reduced mass the stretch of a bond to one of its atoms is too low, by up to about half where that atom is much the lighter.", "search": "The learned potential PET-MAD relaxed 112 starts, which were made by docking it at random sites. It then tried 96 changes to the lowest. Another learned potential relaxed 144 more starts. DFT relaxed 4 of the proposed structures.", "known_errors": ["Against 9 binding energies of H, O and small molecules on Ru, Rh and Ir, derived from measurements, the mean absolute error was 0.33 eV (29% of the mean size) in rev-vdW-DF2, 0.49 (43%) in r²SCAN+rVV10, 0.33 (29%) in optB88-vdW and 0.29 (25%) in RPBE. In rev-vdW-DF2, all of them were too strong. RPBE's error is mostly that of NH₃ and two alkanes, which it binds too weakly or not at all. In rev-vdW-DF2, 7 differences between them of over 0.2 eV (0.61 on average) were 25% off, and 100% had the right sign. So rev-vdW-DF2 missed our pass mark (0.2 eV and 25%, with differences under 50% off and 85% right in sign). Trends between faces are barely tested. No measured case had a halogen, a precursor or a large ligand, or was on Mo or a compound.", "A random 75 early fragments were searched again, about three times as hard and from another seed. In rev-vdW-DF2 that found a state over 0.1 eV lower (3% of a mean formation energy) in 6 of them, by at most 0.8 eV. The larger ones among them had had about 50 to 65 starts on PET-MAD, where later ones have 112."], "first_starts_that_became_something_else_on_PET-MAD": {"cyclo[C(C)C(C)C(O)CH2]*": 2, "CH2C(C)CCCO*": 2, "cyclo[C(C(C)(CO))CCH2]*": 2, "CH2CCC(C)CO*": 2, "others": 3}, "formation_energy_eV": {"reaction": "6 CH4(g) + H2O(g) → CH2C(C)C(C)CO* + 12 H2(g)", "rev-vdW-DF2": 6.98, "r²SCAN+rVV10": 7.75, "optB88-vdW": 7.13, "RPBE": 9.19, "range": "2.21 eV, 28% of their mean size (0.77 eV without RPBE)", "signs": "agree"}, "in_rev-vdW-DF2": {"bonded": "C to 3 Ru (×2); C to 1 Ru (×4)", "bonds_to_the_slab_Å": {"C1–Ru(s)": [1.99, 2.0, 2.12], "C2–Ru(s)": [2.2], "C3–Ru(s)": [2.29], "C6–Ru(s)": [2.2], "C7–Ru(s)": [2.0, 2.0, 2.13], "C8–Ru(s)": [2.07]}, "own_bonds_Å": {"C1–C2": 1.45, "C2–C3": 1.42, "C3–H4": 1.09, "C3–H5": 1.09, "C2–C6": 1.5, "C6–C7": 1.44, "C6–C8": 1.46, "C8–O9": 1.2}, "bader_charge_e": -1.23, "bader_charges_e": {"C1": -0.48, "C2": -0.04, "C3": -0.12, "H4": 0.06, "H5": 0.07, "C6": -0.03, "C7": -0.46, "C8": 0.85, "O9": -1.07}, "work_function_eV": {"clean": 5.3, "with_it": 5.21}, "d_band_centre_of_the_bonded_atoms_when_clean_eV": -1.46, "largest_move_of_a_slab_atom_Å": 0.2, "wavenumbers_cm-1": "81 136 183 230 281 328 388 436 468 489 538 571 585 608 660 720 763 884 976 1032 1178 1209 1300 1433 1761 3030 3118", "poses_and_their_eV_above_it_on_the_structures_mesh": [["C to 3 Ru (×2); C to 1 Ru (×4)", 0.0], ["C to 3 Ru (×3); C to 1 Ru; O to 1 Ru", 0.1], ["C to 3 Ru (×2); C to 1 Ru (×4)", 0.28], ["C to 3 Ru (×2); C to 1 Ru (×2)", 0.43]], "structure_Å": "C1 0.00 0.00 1.31; C2 0.56 1.05 2.14; C3 -0.23 2.21 2.39; H4 0.25 3.10 2.80; H5 -1.28 2.08 2.64; C6 2.06 1.03 2.14; C7 2.63 -0.01 1.32; C8 2.85 2.25 2.18; O9 3.24 3.12 2.91; Ru(s) -1.44 -0.70 0.11; Ru(s) 1.31 -0.78 0.03; Ru(s) -0.05 1.78 0.15; Ru(s) 2.70 1.78 0.16; Ru(s) 4.06 -0.69 0.10"}, "run_times": ["a search for a fragment's poses with the learned potential PET-MAD (73 atoms): 465 s on 16 vCPUs (AMD EPYC).", "relaxations with a learned potential, and not DFT (73 atoms): 22 s on one shared H100.", "rev-vdW-DF2 relaxation of a slab, 5 runs (64 to 73 atoms): 29 to 109 s each on 16 vCPUs (AMD EPYC).", "rev-vdW-DF2 single point on a slab, with a search for lower electronic states, 4 runs (64 to 73 atoms): 18 to 331 s each on 16 vCPUs (AMD EPYC).", "r²SCAN+rVV10 single point on a slab, with a search for lower electronic states, 2 runs (64 to 73 atoms): 115 to 139 s each on 16 vCPUs (AMD EPYC).", "optB88-vdW single point on a slab, with a search for lower electronic states, 2 runs (64 to 73 atoms): 35 to 46 s each on 16 vCPUs (AMD EPYC).", "RPBE single point on a slab, with a search for lower electronic states, 2 runs (64 to 73 atoms): 31 to 37 s each on 16 vCPUs (AMD EPYC).", "rev-vdW-DF2 force constants of an adsorbate by finite differences in the DFT code, 2 runs (73 atoms): 412 to 416 s each on 16 vCPUs (AMD EPYC)."]}